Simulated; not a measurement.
{"material": "amorphous Al₁O₁.₂₉N₀.₁₄ on GaN", "family": "amorphous insulators on GaN and silicon carbide", "design": {"channel": "GaN", "host": "Al", "guest": null, "share": 0.4, "nitrogen": 0.1}, "what": "one cell of amorphous Al₁O₁.₂₉N₀.₁₄", "formula": "Al51N7O66", "method": "Quenched from the melt with the learned potential PET-MAD, which also gave the vibrations, and relaxed with its cell in r²SCAN (our DFT code). The gap with vibrations is from one snapshot, so its difference from the gap at rest is noisy. A gap is at Γ. It passes over one filled level for every 20 anions, and up to as many empty ones that are spread over fewer than ten atoms. Our DFT code is version 0.2.0, and VASP is version 6.6.1, in our patched build r10. PET-MAD gives forces in two ways, as the gradient of its energy and by a quicker direct prediction, which needn't agree with it. This cell was quenched with the gradient, and the glasses in the method's own check against measurements with the direct forces. The optical permittivity is from r²SCAN in VASP.", "check_against_measurements": {"summary": "Barriers for holes were compared with 18 photoemission values from three groups, mostly of simple oxides on GaN. A change of insulator within one group's values was 0.63 eV off, against 1.03 eV for predicting no change, but among the metal oxides alone it was hardly better than predicting no change. Barriers for electrons failed the same check (1.6 eV off, no better than no change), and oxynitrides, the interface's own dipole and the other properties are unchecked.", "properties": {"barrier for holes": {"bar": "missed, with an error in a change of 0.63 eV, where 0.5 was allowed and predicting no change gives 1.03", "least_change_taken_as_resolved": "0.65 eV"}}, "failed": {"barrier for electrons": "an error in a change of 1.63 eV, against a bar of 0.50 and 1.60 for predicting no change"}}, "known_limit": "Against 12 measured cases on GaN and SiC, ten of this method's conduction edges were within about 0.8 eV, as often high as low. MgO's was about 3 eV too low, and that of an oxide of Al and Ti 1.5 eV too high. So a change in the barrier for electrons between insulators was no better than predicting none.", "caveats": ["By our own rule, a cell is partly crystallised if its cations' strongest Bragg peak is over half a perfect crystal's. Glassy ones have 0.15 to 0.4 of it, and some lie between.", "The hybrid's gaps of these glasses can miss those of real films by about 2 eV either way. Silica's is 9.9 eV against a measured 8.9 (Afanas'ev and Stesmans, 2000), and MgO's barriers on GaN are 2.3 eV for holes and 0.1 for electrons, against a measured 1.2 and 2.8 (Supardan and colleagues, 2019)."], "quench_ps": 13.8, "partly_crystallised": false, "density_g_cm3": 2.953, "optical_permittivity_zz": 2.826, "gap_ev": {"r2scan": 4.138, "hse06": 5.105, "dielectric_dependent_pbe0": 6.801, "dielectric_dependent_pbe0_with_vibrations": 6.638}, "cations": {"Al": {"anions_around": 4.353, "median_bond_angstrom": 1.809}}, "largest_force_left_ev_angstrom": 0.061, "structure_from_learned_potential": {"lattice_angstrom": [[11.24, 0.0, 0.0], [0.0, 11.24, 0.0], [0.0, 0.0, 11.24]], "sites_fractional": [["Al", 0.1117, 0.8077, 0.0506], ["Al", 0.6368, 0.7624, 0.0278], ["O", 0.6543, 0.7742, 0.2769], ["Al", 0.3638, 0.1926, 0.1042], ["N", 0.7956, 0.8091, 0.0739], ["O", 0.7787, 0.4177, 0.8218], ["O", 0.3754, 0.6672, 0.8986], ["Al", 0.7341, 0.8873, 0.2087], ["Al", 0.8698, 0.8347, 0.9201], ["O", 0.6584, 0.3954, 0.0585], ["Al", 0.1198, 0.6354, 0.2504], ["O", 0.386, 0.0226, 0.1079], ["Al", 0.1209, 0.827, 0.6613], ["O", 0.2144, 0.1656, 0.1576], ["N", 0.9874, 0.1245, 0.0953], ["O", 0.1439, 0.909, 0.1649], ["Al", 0.0666, 0.4896, 0.0403], ["Al", 0.0081, 0.7011, 0.4475], ["O", 0.4526, 0.9872, 0.5484], ["Al", 0.5351, 0.8912, 0.7893], ["O", 0.0294, 0.5687, 0.3705], ["O", 0.165, 0.5861, 0.9708], ["O", 0.3583, 0.1781, 0.9459], ["O", 0.8725, 0.9648, 0.5712], ["Al", 0.3895, 0.1379, 0.8004], ["Al", 0.7942, 0.4289, 0.9767], ["O", 0.6847, 0.3808, 0.6028], ["O", 0.558, 0.5098, 0.8386], ["Al", 0.2101, 0.6013, 0.8252], ["O", 0.5151, 0.2087, 0.1359], ["O", 0.2628, 0.1462, 0.7078], ["Al", 0.5776, 0.7036, 0.5325], ["Al", 0.8041, 0.8812, 0.4672], ["Al", 0.7872, 0.4354, 0.2932], ["O", 0.9452, 0.3382, 0.6591], ["Al", 0.3375, 0.6423, 0.3837], ["O", 0.6582, 0.8428, 0.5236], ["O", 0.8629, 0.9764, 0.8497], ["Al", 0.8727, 0.2251, 0.1207], ["Al", 0.7359, 0.6693, 0.3441], ["O", 0.8572, 0.7408, 0.4196], ["O", 0.9069, 0.1702, 0.4222], ["O", 0.1053, 0.4745, 0.1961], ["Al", 0.186, 0.0493, 0.6083], ["O", 0.6265, 0.8238, 0.8887], ["Al", 0.4584, 0.6183, 0.761], ["O", 0.2448, 0.1482, 0.4871], ["Al", 0.0979, 0.0575, 0.1813], ["O", 0.7954, 0.9651, 0.3311], ["O", 0.0227, 0.8699, 0.9441], ["N", 0.681, 0.1308, 0.4999], ["O", 0.0486, 0.1426, 0.5817], ["Al", 0.8411, 0.4173, 0.5753], ["Al", 0.6275, 0.3001, 0.1801], ["O", 0.6259, 0.9948, 0.7184], ["Al", 0.3817, 0.8534, 0.5638], ["O", 0.4337, 0.7313, 0.4734], ["O", 0.3268, 0.3492, 0.1732], ["O", 0.1066, 0.0325, 0.34], ["Al", 0.5719, 0.5117, 0.9936], ["Al", 0.4536, 0.9064, 0.1912], ["Al", 0.5449, 0.45, 0.4233], ["O", 0.8902, 0.7068, 0.8335], ["Al", 0.3355, 0.2428, 0.5798], ["O", 0.1608, 0.0535, 0.9448], ["Al", 0.0839, 0.1655, 0.4228], ["Al", 0.3012, 0.0006, 0.9816], ["O", 0.0918, 0.5452, 0.7245], ["O", 0.6405, 0.586, 0.4374], ["O", 0.8532, 0.285, 0.9747], ["O", 0.689, 0.6122, 0.0192], ["O", 0.4471, 0.5417, 0.0772], ["O", 0.1946, 0.7521, 0.7741], ["O", 0.8953, 0.3606, 0.2107], ["N", 0.735, 0.178, 0.1968], ["O", 0.474, 0.2102, 0.685], ["O", 0.4728, 0.3296, 0.5005], ["O", 0.267, 0.8318, 0.9915], ["O", 0.7977, 0.169, 0.7212], ["O", 0.4867, 0.7806, 0.0945], ["Al", 0.172, 0.3179, 0.184], ["Al", 0.6808, 0.5007, 0.7237], ["O", 0.5797, 0.6056, 0.6532], ["Al", 0.9494, 0.6298, 0.7161], ["Al", 0.1969, 0.8991, 0.3163], ["Al", 0.0267, 0.0126, 0.8553], ["O", 0.2373, 0.5847, 0.4893], ["O", 0.4295, 0.5157, 0.3438], ["O", 0.2259, 0.8938, 0.5589], ["Al", 0.8784, 0.2783, 0.808], ["Al", 0.8581, 0.6536, 0.1003], ["O", 0.3216, 0.5401, 0.7256], ["O", 0.0953, 0.9661, 0.72], ["O", 0.3934, 0.9697, 0.8477], ["O", 0.1156, 0.3393, 0.0296], ["O", 0.2083, 0.347, 0.6184], ["O", 0.8702, 0.4207, 0.4238], ["O", 0.0246, 0.6942, 0.1325], ["O", 0.9121, 0.523, 0.0216], ["O", 0.1181, 0.7695, 0.3591], ["Al", 0.0834, 0.1939, 0.9788], ["Al", 0.0053, 0.42, 0.3219], ["O", 0.6389, 0.3882, 0.3086], ["O", 0.1028, 0.2974, 0.3334], ["Al", 0.3659, 0.4958, 0.2013], ["N", 0.2827, 0.6412, 0.2163], ["Al", 0.0861, 0.2594, 0.688], ["O", 0.8277, 0.5572, 0.6451], ["Al", 0.7709, 0.1226, 0.3537], ["Al", 0.3265, 0.809, 0.8366], ["Al", 0.6248, 0.0984, 0.0894], ["Al", 0.7344, 0.0571, 0.8161], ["N", 0.4359, 0.7869, 0.7098], ["O", 0.603, 0.967, 0.1689], ["O", 0.6528, 0.0956, 0.9405], ["O", 0.3506, 0.8841, 0.3065], ["O", 0.8049, 0.5802, 0.2373], ["Al", 0.2129, 0.5043, 0.6167], ["N", 0.0243, 0.1969, 0.8271], ["Al", 0.3624, 0.686, 0.0613], ["O", 0.0157, 0.7291, 0.6012], ["Al", 0.8684, 0.1186, 0.575], ["Al", 0.5922, 0.25, 0.5796], ["Al", 0.604, 0.996, 0.5603]]}, "structure_after_r2scan": {"lattice_angstrom": [[11.001, -0.038, 0.368], [-0.038, 11.585, 0.127], [0.368, 0.127, 11.176]], "sites_fractional": [["Al", 0.1026, 0.8252, 0.0535], ["Al", 0.6443, 0.7441, 0.0264], ["O", 0.644, 0.7676, 0.3005], ["Al", 0.3727, 0.169, 0.0939], ["N", 0.7931, 0.795, 0.0826], ["O", 0.7734, 0.4211, 0.8251], ["O", 0.3704, 0.6688, 0.8988], ["Al", 0.7268, 0.8736, 0.218], ["Al", 0.8553, 0.8368, 0.9152], ["O", 0.6474, 0.3902, 0.0577], ["Al", 0.1206, 0.6344, 0.2483], ["O", 0.3831, 0.0078, 0.0981], ["Al", 0.1235, 0.8305, 0.6513], ["O", 0.2239, 0.168, 0.1595], ["N", 0.9892, 0.1395, 0.1064], ["O", 0.1384, 0.92, 0.1671], ["Al", 0.0696, 0.4788, 0.0363], ["Al", 0.0019, 0.6949, 0.4513], ["O", 0.4522, 0.9901, 0.5359], ["Al", 0.555, 0.8832, 0.8005], ["O", 0.0265, 0.5683, 0.371], ["O", 0.166, 0.5806, 0.9693], ["O", 0.364, 0.1625, 0.9376], ["O", 0.8706, 0.9666, 0.5669], ["Al", 0.3907, 0.1226, 0.7904], ["Al", 0.792, 0.4459, 0.9791], ["O", 0.69, 0.3758, 0.6138], ["O", 0.5495, 0.5037, 0.8327], ["Al", 0.2048, 0.6097, 0.822], ["O", 0.515, 0.1923, 0.1412], ["O", 0.2651, 0.1381, 0.7001], ["Al", 0.5421, 0.7416, 0.5796], ["Al", 0.8018, 0.8804, 0.4705], ["Al", 0.7727, 0.4467, 0.3153], ["O", 0.9538, 0.3458, 0.6688], ["Al", 0.3383, 0.6397, 0.391], ["O", 0.6515, 0.8536, 0.5371], ["O", 0.862, 0.9773, 0.8434], ["Al", 0.8744, 0.2422, 0.1274], ["Al", 0.7343, 0.6643, 0.3557], ["O", 0.851, 0.7403, 0.4286], ["O", 0.9112, 0.1654, 0.4159], ["O", 0.1056, 0.4773, 0.1904], ["Al", 0.1837, 0.0538, 0.599], ["O", 0.6594, 0.8308, 0.8957], ["Al", 0.4584, 0.6115, 0.7638], ["O", 0.2486, 0.1573, 0.48], ["Al", 0.0986, 0.0674, 0.1836], ["O", 0.7909, 0.9602, 0.3299], ["O", 0.0115, 0.8758, 0.9468], ["N", 0.686, 0.1325, 0.5032], ["O", 0.0448, 0.1469, 0.5814], ["Al", 0.8495, 0.4168, 0.5828], ["Al", 0.6223, 0.2921, 0.1805], ["O", 0.6241, 0.001, 0.7251], ["Al", 0.3708, 0.8902, 0.4675], ["O", 0.4229, 0.7439, 0.4734], ["O", 0.3352, 0.3574, 0.1829], ["O", 0.1063, 0.0396, 0.3425], ["Al", 0.5645, 0.4991, 0.9872], ["Al", 0.4526, 0.9, 0.18], ["Al", 0.5429, 0.4445, 0.4207], ["O", 0.8889, 0.7135, 0.8322], ["Al", 0.3389, 0.2426, 0.5776], ["O", 0.1571, 0.0526, 0.9449], ["Al", 0.084, 0.1724, 0.4195], ["Al", 0.2963, 0.9918, 0.9749], ["O", 0.0877, 0.5504, 0.7299], ["O", 0.6712, 0.539, 0.422], ["O", 0.8621, 0.3061, 0.9808], ["O", 0.6837, 0.5984, 0.0012], ["O", 0.4416, 0.5443, 0.074], ["O", 0.2038, 0.7567, 0.7598], ["O", 0.8836, 0.3704, 0.2176], ["N", 0.7345, 0.1749, 0.199], ["O", 0.4798, 0.2011, 0.6817], ["O", 0.4739, 0.3287, 0.507], ["O", 0.2594, 0.8324, 0.9868], ["O", 0.7993, 0.1746, 0.7212], ["O", 0.4869, 0.7758, 0.0895], ["Al", 0.1827, 0.3185, 0.1807], ["Al", 0.6776, 0.4987, 0.7177], ["O", 0.5759, 0.5996, 0.635], ["Al", 0.9465, 0.6319, 0.7179], ["Al", 0.1763, 0.9033, 0.3209], ["Al", 0.0251, 0.0141, 0.8529], ["O", 0.2322, 0.5785, 0.4943], ["O", 0.4346, 0.5215, 0.3482], ["O", 0.2152, 0.9069, 0.5281], ["Al", 0.8746, 0.2831, 0.8145], ["Al", 0.878, 0.6566, 0.1086], ["O", 0.3202, 0.5432, 0.7252], ["O", 0.1, 0.9644, 0.7153], ["O", 0.3957, 0.961, 0.8404], ["O", 0.1269, 0.3354, 0.0265], ["O", 0.2137, 0.3449, 0.6271], ["O", 0.8749, 0.4107, 0.4303], ["O", 0.0322, 0.7046, 0.1365], ["O", 0.9178, 0.5301, 0.0222], ["O", 0.1109, 0.769, 0.3571], ["Al", 0.0826, 0.1954, 0.9759], ["Al", 0.0016, 0.4213, 0.3187], ["O", 0.6307, 0.3705, 0.3079], ["O", 0.103, 0.3023, 0.3296], ["Al", 0.3678, 0.4988, 0.2095], ["N", 0.2877, 0.644, 0.2246], ["Al", 0.0843, 0.2558, 0.6883], ["O", 0.8316, 0.5563, 0.6444], ["Al", 0.7752, 0.1179, 0.3505], ["Al", 0.3327, 0.8069, 0.8293], ["Al", 0.6367, 0.0922, 0.0994], ["Al", 0.7364, 0.0615, 0.8158], ["N", 0.4684, 0.7775, 0.7246], ["O", 0.6021, 0.9596, 0.1749], ["O", 0.6599, 0.0949, 0.9482], ["O", 0.3443, 0.897, 0.3114], ["O", 0.8113, 0.586, 0.2405], ["Al", 0.2116, 0.499, 0.6246], ["N", 0.0197, 0.1912, 0.8294], ["Al", 0.3592, 0.6796, 0.0608], ["O", 0.0178, 0.7309, 0.6012], ["Al", 0.8623, 0.1167, 0.5703], ["Al", 0.6004, 0.2525, 0.5805], ["Al", 0.602, 0.0041, 0.5673]]}, "run_times": ["r²SCAN and HSE06 on the channel's crystal in our DFT code (4 atoms): 11 s on 16 vCPUs (Intel Xeon).", "melt and quench of the insulator on the channel with PET-MAD, 10 runs (310 atoms): 730 to 1,900 s each on 16 vCPUs (AMD EPYC, Intel Xeon).", "r²SCAN relaxation of the stack in our DFT code, 10 runs (400 atoms): 279 to 540 s each on 16 vCPUs (AMD EPYC, Intel Xeon).", "melt, quench and vibrations of the glass with PET-MAD, on its energy's gradient, 6 runs (124 atoms): 2,167 to 2,810 s each on 4 vCPUs (Intel Xeon).", "r²SCAN relaxation of the glass in our DFT code, 6 runs (124 atoms): 77 to 310 s each on 16 vCPUs (AMD EPYC).", "levels of the glass in our DFT code, once with HSE06 and twice with dielectric-dependent PBE0, 6 runs (124 atoms): 127 to 286 s each on 16 vCPUs (AMD EPYC, Intel Xeon)."]}